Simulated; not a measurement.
{"formula": "Tl3TbAs2O6", "space_group": "P-3m1", "property": "band gap", "method": {"name": "HSE06, without phonons or spin–orbit coupling, but for the values that name the coupling", "program": "our DFT code", "known_error": "In our tests on 56 compounds of Tl, Pb or Bi, HSE06 without spin–orbit coupling missed the measured gap by 0.5 eV on average, and was usually too wide."}, "notes": ["Real 4f levels can lie within the gap, and absorb light below it.", "In our tests on 16 gaps under 4 eV, HSE06 with the coupling was 0.2 eV narrower than measured on average, and it can be 1 eV narrower in an ionic crystal.", "The remaining notes are on the crystal's structure and ground state.", "Tb is calculated as trivalent, with its 4f electrons held in the core, so their moment and levels are left out. Its PAW file is pslibrary's, regenerated with an added f projector that was set by agreement with VASP.", "The ground state's values with spin–orbit coupling are our DFT code's without it, plus the changes that VASP finds in r²SCAN, since our DFT code can't add it with our PAW files that hold 4f electrons in the core."], "caution": "The crystal's structure or ground state is in some doubt; see the notes after the results.", "structure": {"cell": {"a": 5.945, "c": 7.264}, "sites": [["Tl", "1a", 0, 0, 0], ["Tl", "2d", "1/3", "2/3", 0.3233], ["Tb", "1b", 0, 0, 0.5], ["As", "2d", "1/3", "2/3", 0.7907], ["O", "6i", 0.1813, 0.8187, 0.6782]], "relaxed_in": "r²SCAN", "starting_structure": "a calculated one from the Alexandria database"}, "values": {"band_gap_eV": 3.5, "gap_type": "indirect, but nearly direct", "valence_top_at": "M", "conduction_bottom_at": "L", "least_direct_gap_eV": 3.52, "least_direct_gap_at": "M", "band_gap_with_spin_orbit_eV": 3.23, "least_direct_gap_with_spin_orbit_eV": 3.34}, "ground_state": {"method": "r²SCAN", "program": "our DFT code", "energy_above_hull_meV_per_atom": 17, "band_gap_eV": 2.93, "band_gap_with_spin_orbit_eV": 2.66, "magnetic_order_without_4f_moments": "none"}, "notes_on_the_results": {"notes": ["The gap with spin–orbit coupling is HSE06's, less the 0.27 eV that the coupling takes from the gap in VASP's r²SCAN on this structure. That is only an estimate, and may be too wide, since VASP's band edges weren't searched for. The least direct gap with it is estimated in the same way. The coupling can't be added in our DFT code, since our PAW files with 4f electrons in the core are only scalar-relativistic.", "The remaining notes are on the crystal's structure and ground state.", "Tb's filled 4f level can really lie above the anions' bands, and narrow the gap greatly. Tb₂O₃'s measured optical gap is 3.8 eV (quoted by Gillen et al., arXiv:1208.0503), while in our test HSE06 gave 5.1 with Tb's 4f shell frozen.", "The ground state's band edges weren't searched for again with spin–orbit coupling, so its gap with that may be too wide."]}, "run_times": {"this_property": ["Our DFT code, HSE06 single point with band energies (12 atoms, 4×4×4 k-mesh, bands at 2 k-points): 90 s on 16 vCPUs (Intel Xeon)."]}}